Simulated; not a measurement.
{"formula": "SrLaFe2O6", "space_group": "R32", "property": "Bader charges", "method": {"name": "r²SCAN+U (U = 2.5 eV on Fe), with Bader's analysis of the density", "program": "our DFT code", "known_error": "In our tests on over 100 crystals, our DFT code's and VASP's mean charges of an element differed by 0.01 e in the median, and by about 0.3 e at most, in perchlorates, where our DFT code's match a calculation with all the electrons."}, "notes": ["A Bader charge is not an oxidation state: in a salt it's usually smaller, and in an alloy it also counts how the atoms share the space.", "Our own script averages the atoms' charges, and gives any maximum of the density on a bond between two like atoms of a non-metal or metalloid to those atoms.", "Electrons between the atoms, as in an electride, count as an atom's unless the density has a maximum there.", "The remaining notes are on the crystal's structure and ground state.", "r²SCAN+U can choose the wrong magnetic order, or give one to a crystal that really has none."], "caution": "The crystal's structure or ground state is in some doubt; see the notes after the results.", "structure": {"cell": {"a": 5.524, "c": 13.387}, "sites": [["Sr", "3a", 0, 0, 0], ["La", "3b", 0, 0, 0.5], ["Fe", "6c", 0, 0, 0.2501], ["O", "9d", 0.4613, 0, 0], ["O", "9e", 0.5516, 0, 0.5]], "relaxed_in": "r²SCAN+U (U = 2.5 eV on Fe)", "starting_structure": "a calculated one from the Materials Project"}, "values": {"mean_charges_e": {"Sr": 1.62, "La": 2.17, "Fe": 1.95, "O": -1.28}, "mean_basin_volumes_Å3": {"Sr": 15.1, "La": 17.5, "Fe": 6.9, "O": 11.9}}, "ground_state": {"method": "r²SCAN+U", "program": "our DFT code", "energy_above_hull_meV_per_atom": 13, "magnetic_order": "ferromagnetic"}, "notes_on_the_results": {"notes": ["The remaining notes are on the crystal's structure and ground state.", "Another structure of this formula, one built by analogy with a form of CaLaFe₂O₆, in space group P2_1/m, lies 6 meV per atom below the crystal.", "The Fe ions lie on a symmetry axis and, by a rough count from the net moment, may have their d level partly filled, and no run started from a Jahn–Teller distortion that alternates from ion to ion. So r²SCAN+U could have missed a gap that needs such a distortion, or an order of the orbitals or charges.", "The crystal comes out as a metal with its U, which suits insulators: a U favours moments, and an order of charges or orbitals that would open a gap can be missed."]}, "run_times": {"this_property": ["Our DFT code, r²SCAN+U single point with Bader charges (10 atoms, 784 k-points, spin-polarised): 34 s on 16 vCPUs (Intel Xeon)."]}}